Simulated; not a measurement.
{"step": "CHCHCHCHCHCH* → CHCHCHCHCHC* + H*", "face": "Ni(111)", "about": "Part of a network of reactions for the thermal atomic layer deposition of Ni on itself. The slab was cut from the crystal at rev-vdW-DF2's lattice (a = 3.497 Å), and is 6.1 Å thick, with its lowest 50% of atoms held. It's a magnet in rev-vdW-DF2, with up to 0.7 μB on an atom, and the learned potentials that proposed its structures take no spin. In rev-vdW-DF2's tests of this slab with Cl, CO and an adatom, a finer k-mesh than the energies' moved an energy of adsorption by up to 0.01 eV (0.8%), a wider cell (where the site was the same) by 0.007 eV (0.4%), and more held layers by 0.01 eV (0.6%), where the percentages are of those energies' mean size. r²SCAN+rVV10 makes the clean slab a stronger magnet than rev-vdW-DF2 does (0.81 μB an atom against 0.65), and can stand apart on it: counted from CH₄ and H₂, it puts a C atom 0.48 eV higher, against at most 0.13 on the pure metals without spin.", "method": "Plane-wave PAW DFT in our DFT code. rev-vdW-DF2 made the structures and vibrations, from starts that learned potentials proposed, and r²SCAN+rVV10, optB88-vdW and RPBE are single points on those structures. optB88-vdW is close kin to rev-vdW-DF2, so their agreement shows little, and RPBE has no dispersion, so it binds large fragments too weakly. A star marks what is adsorbed. Each fragment is alone in its cell on a clean face, where a film that grows is crowded and rough. Energies are electronic, with no zero-point energy unless they say so. The slab is Ni64, with its lowest 32 atoms held, in a cell of 0.85 nm² by 22.5 Å, with a dipole correction. Its k-mesh is 2×2 shifted for structures and 3×3 shifted for energies, which are extrapolated from a Gaussian smearing of 0.2 eV. Each energy had a search for lower electronic states. rev-vdW-DF2's also tested for a magnet, and the other methods have spin only where it found one. Wavenumbers are with the slab held still, so by the reduced mass the stretch of a bond to one of its atoms is too low, by up to about half where that atom is much the lighter. Reactants and products are each at their lowest found, and apart, from runs that aren't among those timed here. Atoms count as bonded within 1.22 times the sum of their covalent radii plus 0.1 Å, and hollows of different stacking aren't told apart.", "search": "The learned potential PET-MAD began 18 scans and 40 guesses with the bonds half made, and refined the lowest, which it also tried at 24 other places. Another learned potential climbed from 32 copies of the lowest tops. DFT tried 2 of the lowest paths, and a lower one may exist. Moves between sites and conformers are taken to be faster than the step. One calculator jumped between all these structures, which is the likely cause of any warning on its trajectory's energy.", "known_errors": ["Against 15 barriers of small molecules on Ru, Rh, Ir and NiAl, derived from measurements (three are those of functionals that match molecular beams, one of them RPBE), the mean absolute error was 0.41 eV (46% of the mean size) in rev-vdW-DF2, 0.50 (55%) in r²SCAN+rVV10, 0.35 (39%) in optB88-vdW and 0.16 (18%) in RPBE. On average rev-vdW-DF2 put the 7 from the gas 0.56 eV (77%) too low, the 5 splittings on the surface 0.29 eV (31%) too low and the 3 recombinations 0.28 eV (22%) too high. In rev-vdW-DF2, 29 differences between them of over 0.2 eV (0.87 on average) were 58% off, and 86% had the right sign. So rev-vdW-DF2 missed our pass mark (0.2 eV and 25%, with differences under 50% off and 85% right in sign). RPBE met it. Trends between faces are barely tested. No measured case had a halogen, a precursor or a large ligand, or was on Mo or a silicide.", "A random 162 steps were searched again on PET-MAD alone, about three times as hard and from another seed. In rev-vdW-DF2 its top was over 0.1 eV lower (about 14% of a typical barrier) in 24, and that much higher in 11. Only 10 of the lower ones were converged saddles that lead to the products, and those were at most 0.5 eV lower.", "As a test of the program alone, VASP made r²SCAN+rVV10 single points on the same structures for 1099 steps of smaller fragments without spin. Its barriers differed from our DFT code's by a mean 0.004 eV (0.6% of their mean size), and by at most 0.03."], "outcome": "The top is a saddle that was converged on DFT's forces, with a negative curvature along its mode. DFT relaxations from its two sides gave the structures before and after it. Those could stop at 0.05 eV/Å, so either may be a shelf and no true minimum.", "top_above_the_reactants_eV": {"rev-vdW-DF2": 0.6, "r²SCAN+rVV10": 0.62, "optB88-vdW": 0.64, "RPBE": 0.66, "range": "0.06 eV, 10% of their mean size (0.04 eV without RPBE)"}, "reaction_energy_eV": {"rev-vdW-DF2": -0.02, "r²SCAN+rVV10": 0.02, "optB88-vdW": 0.0, "RPBE": 0.03, "range": "0.05 eV, of values near zero (0.04 eV without RPBE)", "signs": "too near zero to tell"}, "rates": {"about": "By transition-state theory, at kT/h over the highest in free energy of the top and the two sides, with no tunnelling, diffusion or count of equivalent paths. Where two fragments meet, a constant is per site, and is to be multiplied by both coverages. The adsorbate's atoms vibrate harmonically on a rigid slab, with imaginary modes and those under 50 cm⁻¹ raised to that, which understates the entropy of what is loosely bound.", "°C": [200, 300, 400], "forward": {"rev-vdW-DF2_zero_point_change_to_the_top_eV": -0.13, "rev-vdW-DF2_prefactor_over_the_top_at_300_°C_per_s": "1.1e+13", "log10_rate_constant_per_s": {"rev-vdW-DF2": [7.9, 8.9, 9.5], "r²SCAN+rVV10": [7.7, 8.7, 9.4], "optB88-vdW": [7.5, 8.5, 9.3], "RPBE": [7.3, 8.3, 9.1], "range": [0.6, 0.6, 0.4], "range_without_RPBE": [0.4, 0.4, 0.2]}}, "backward": {"rev-vdW-DF2_zero_point_change_to_the_top_eV": -0.04, "rev-vdW-DF2_prefactor_over_the_top_at_300_°C_per_s": "1.6e+13", "log10_rate_constant_per_s": {"rev-vdW-DF2": [6.9, 8.1, 8.9], "r²SCAN+rVV10": [7.2, 8.3, 9.1], "optB88-vdW": [6.7, 7.9, 8.8], "RPBE": [6.8, 8.0, 8.9], "range": [0.5, 0.4, 0.3], "range_without_RPBE": [0.5, 0.4, 0.3]}}}, "in_rev-vdW-DF2": {"apart": {"CHCHCHCHCHCH*": "C to 3 Ni (×2); C to 1 Ni (×4)", "CHCHCHCHCHC*": "C to 3 Ni (×2); C to 1 Ni (×4)", "H*": "H to 3 Ni"}, "along_the_path": {"before": {"eV_against_the_top_on_the_structures_mesh": -0.59, "parting_C1–H2_Å": 1.12, "bonded": "C to 3 Ni (×2); C to 1 Ni (×4)"}, "top": {"eV_against_the_top_on_the_structures_mesh": 0.0, "parting_C1–H2_Å": 1.74, "bonded": "C to 3 Ni (×2); H to 1 Ni; C to 1 Ni (×4)"}, "after": {"eV_against_the_top_on_the_structures_mesh": -0.58, "parting_C1–H2_Å": 2.65, "bonded": "C to 3 Ni (×2); H to 3 Ni; C to 1 Ni (×4)"}}, "at_the_top": {"bonds_to_the_slab_Å": {"C1–Ni(s)": [1.83, 1.84, 1.92], "H2–Ni(s)": [1.49], "C3–Ni(s)": [2.09], "C5–Ni(s)": [2.11], "C7–Ni(s)": [2.06], "C9–Ni(s)": [2.06], "C11–Ni(s)": [1.89, 2.0, 2.02]}, "own_bonds_Å": {"C1–C3": 1.41, "C3–C5": 1.46, "C5–C7": 1.44, "C7–C9": 1.45, "C9–C11": 1.42}, "bader_charge_e": -0.88, "bader_charges_e": {"C1": -0.39, "C3": -0.06, "C5": -0.09, "C7": -0.09, "C9": -0.07, "C11": -0.37}, "work_function_eV": {"clean": 5.33, "with_it": 4.26}, "d_band_centre_of_the_bonded_atoms_when_clean_eV": -1.46, "moment_of_the_cell_μB": {"clean": 41.45, "with_it": 38.95}, "largest_move_of_a_slab_atom_Å": 0.19, "wavenumbers_cm-1": "743i 143 199 240 267 295 331 348 392 447 467 496 525 614 691 764 778 807 828 838 935 979 1082 1174 1195 1214 1345 1370 1387 1410 1860 2656 2988 3013 3020 3030", "structure_Å": "C1 0.00 0.00 1.23; H2 -0.31 1.67 1.61; C3 -0.79 -0.83 2.05; H4 -1.58 -0.41 2.68; C5 -0.57 -2.27 2.12; H6 -1.43 -2.82 2.53; C7 0.65 -3.03 2.11; H8 0.54 -4.04 2.53; C9 2.02 -2.55 2.07; H10 2.70 -3.04 2.78; C11 2.45 -1.37 1.41; H12 3.31 -0.84 1.91; Ni(s) -1.30 -0.74 0.02; Ni(s) -0.02 1.49 0.16; Ni(s) 1.30 -0.63 0.09; Ni(s) -0.05 -2.90 0.17; Ni(s) 2.50 -2.89 0.10; Ni(s) 3.76 -0.69 0.04"}}, "run_times": ["a search for a fragment's poses with the learned potential PET-MAD (76 atoms): 941 s on 16 vCPUs (Intel Xeon).", "a search for a step's saddles with the learned potential PET-MAD (76 atoms): 911 s on 16 vCPUs (Intel Xeon).", "rev-vdW-DF2 search for a saddle and its ends in our DFT code, with the learned potential PET-MAD choosing the steps (76 atoms): 1,557 s on 16 vCPUs (Intel Xeon).", "rev-vdW-DF2 relaxation of a slab in our DFT code (64 atoms): 78 s on 16 vCPUs (AMD EPYC).", "rev-vdW-DF2 single point on a slab in our DFT code, with a search for lower electronic states, 3 runs (64 to 76 atoms): 145 to 274 s each on 16 vCPUs (AMD EPYC, Intel Xeon).", "r²SCAN+rVV10 single point on a slab in our DFT code, with a search for lower electronic states, 2 runs (64 to 76 atoms): 550 to 669 s each on 16 vCPUs (Intel Xeon).", "optB88-vdW single point on a slab in our DFT code, with a search for lower electronic states, 2 runs (64 to 76 atoms): 146 to 158 s each on 16 vCPUs (AMD EPYC).", "RPBE single point on a slab in our DFT code, with a search for lower electronic states, 2 runs (64 to 76 atoms): 290 to 316 s each on 16 vCPUs (Intel Xeon).", "searches for saddles and their ends with a learned potential, and not DFT (76 atoms): 14 s on one shared H100.", "rev-vdW-DF2 force constants of an adsorbate by finite differences in our DFT code, 2 runs (76 atoms): 1,545 to 2,723 s each on 16 vCPUs (Intel Xeon)."]}